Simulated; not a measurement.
{"formula": "P2Se5", "space_group": "P2_1/c", "property": "the band gap in the modified Becke–Johnson potential, a semilocal stand-in for a hybrid", "method": {"name": "the mBJ potential, starting from the crystal as relaxed in r²SCAN+rVV10", "program": "VASP 6.6.1", "run_in": "mBJ", "in_general": "Tran and Blaha's potential (2009) is made for gaps. It is self-consistent on the ground state's structure and magnetic order, without spin–orbit coupling. In our tests against measured gaps, it erred by 0.2 eV without bias for 29 common s–p semiconductors, where r²SCAN was 0.55 too low. mBJ averaged 0.7 too low for wide-gap insulators, 0.4 for empty d shells and 1.3 for copper(I). Open d shells can be far off. VASP gives the potential and its levels, and our own scripts find the band edges.", "caveats": ["The authors of mBJ fitted its two parameters to the measured band gaps of 23 solids, and this crystal may have been among them."]}, "structure": {"cell": {"a": 6.954, "b": 20.427, "c": 5.768, "beta": 113.88}, "sites": [["P", "4e", 0.2228, 0.0475, 0.2989], ["P", "4e", 0.2289, 0.1661, 0.7131], ["Se", "4e", 0.0563, 0.692, 0.1417], ["Se", "4e", 0.0667, 0.6058, 0.432], ["Se", "4e", 0.2303, 0.055, 0.693], ["Se", "4e", 0.4906, 0.6916, 0.872], ["Se", "4e", 0.4885, 0.6053, 0.157]], "relaxed_in": "r²SCAN+rVV10", "starting_structure": "a measured one from the Crystallography Open Database"}, "values": {"band_gap_in_mBJ_in_eV": 1.56, "excess_of_the_least_direct_gap_over_the_band_gap_in_mBJ_in_eV": 0}, "notes_on_the_results": {"notes": ["Band gap in mBJ, by VASP, on the structure that r²SCAN+rVV10 gave: 1.56 eV, direct, at a point near k = (0, 0, 0.45). Here k is in the reciprocal axes of the conventional cell.", "The potential's strength c, which follows from the cell's mean of |∇ρ|/ρ, is 1.24. Becke and Johnson's own potential has c = 1.", "Band gap in r²SCAN+rVV10 itself, by our DFT code in the ground state: 1.34 eV, indirect, from a point near k = (0.04, 0.01, −0.45) to a point near k = (0.07, 0.01, 0.4)."]}, "run_times": {"this_calculation": ["VASP, mBJ ground state and band-edge search (28 atoms, 16 k-points): 20 min on 16 vCPUs (AMD EPYC)."]}}